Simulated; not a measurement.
{"film": "amorphous In₂O₃", "defect": "one H in an oxygen vacancy", "method": "Plane-wave PAW DFT in VASP 6.6.1, with the potentials In_d, Ga_d_GW, Zn, O and H, at 450 eV, in a periodic amorphous cell of about 72 metal atoms, made self-consistent at the one k-point (¼, ¼, ¼). Each run begins with a rough one in PBEsol, which in a charged cell gives a BRMIX warning, as it starts from neutral atoms. Every run is a single point at a structure that r²SCAN relaxed in our DFT code, in a cell that a learned potential had quenched. A defect's structure is a minimum from a search about one site. It needn't be the lowest there, nor its charge the stable one. The cell has one defect for about 100 O, and a uniform background cancels any charge. Its O are matched to the perfect film's by the least movement, which also names any vacant site, and a distance from the defect is from the nearest of that site and its H. r²SCAN and LAK are meta-GGAs, and HSE06 is a screened hybrid. A shift is a core electron's binding energy, as XPS sees it, less its element's mean in the perfect cell. An initial-state shift has no hole, and is that of the depth of r²SCAN's 1s level, for the metals too. A shift with the hole comes from the cost in total energy of taking an electron from one atom's O 1s, In 3d, Ga 2p or Zn 2p shell and out of the cell, while the valence electrons relax, without spin, and the atoms and the other core electrons are held. That cost less the 1s level's depth is set against its mean over eight O, or two atoms of that metal, drawn at random from the perfect cell, and the difference is added to the initial-state shift. A defect's cell is aligned with the perfect one on the levels of the half of the atoms that lie furthest from the defect. The atoms described are any hydroxyl's O, the nearest metal to any H on metal and, where electrons are trapped, the nearby metal or pair of metals whose spheres gain most s electrons in r²SCAN. Beside an H, those must also match the metals that hold the electrons in our DFT code. If that leaves no O or no metal, the most changed one is added, which is that within 4 Å whose 1s level the defect moves most, up or down. In, Ga and Zn count as bonded to O within 2.65, 2.35 and 2.5 Å, and to H within 2.45, 2.2 and 2.25, and H to O within 1.3.", "film's_making": "The film is modelled by 7 cubic, periodic and stoichiometric cells of 180 atoms, with no surface and no hydrogen of their own. A learned potential cooled each from a melt, at 30 K/ps from 1,900 to 700 K, at no pressure. Most compositions were cooled more slowly, but those like this one then tend to crystallise. 5 more of this film's cells were dropped for beginning to crystallise. r²SCAN relaxed the cells to zero pressure, though a cube keeps a shear stress of about 1 GPa, and aged them: it put a vacancy (neutral, and +2) or a proton at each O, or a hydride beside each metal atom, relaxed, undid that and relaxed again, and kept any form that was over 0.04 eV lower with no O–O or metal–metal bond. A wider search can still find lower ones. A sputtered or ALD film isn't made so, and its structure may differ.", "known_errors": "An initial-state shift can have the wrong sign beside a defect: in our first 450 or so defects, r²SCAN's hole added 0.4 to 1.0 eV at a hydroxyl, and took 0.3 to 1.0 eV from a metal with trapped electrons, 0.2 ± 0.1 from a hydride's metal and 0.1 ± 0.2 from an O beside a vacancy. Beside a charged defect that was alone, with no free carriers, the shifts would be roughly 0.2 eV higher for each positive charge and lower for each negative one, which can be 100% of them, and that isn't added. The few drawn atoms leave the zero of the shifts with a hole unsure by about 0.04 eV, or 8% of a shift of 0.5 eV. In five defects' cells, a cutoff of 600 eV or four k-points moved r²SCAN's shifts by at most 0.01 eV, or 2% of their mean size. Between gases, such shifts were within about 5% of those of PySCF with all electrons, though each metal had only two or three gases. No larger cell was tried, and no second code has repeated a film.", "lab_check": "Against hydroxyls' measured O 1s shifts in eight crystalline hydroxides and oxyhydroxides, r²SCAN's were 14% (0.16 eV) off on average, mostly too small, which passes our bar of 25%. LAK's and HSE06's were 12% off. In amorphous InGaZnO₄, ZnGa₂O₄ and ZnAl₂O₄, seven separations of O 1s from a metal's line, less the same in that metal's own oxide, were 92% (0.23 eV) off in r²SCAN, which misses that bar, though the sources themselves scatter by 0.1 to 0.3 eV. The shifts of metal–metal bonds in GaSe and InSe had the right sign and were 33% too small, but are too few for a test. No shift at a vacancy or a hydride was checked.", "series": "XPS shifts: single H atoms in oxygen vacancies in amorphous In₂O₃", "cell": {"name": "cell 3, site 153", "atoms_with_no_defect": "In72 O108", "side_Å": 13.46, "film's_density_g/cm³": 6.77}, "charge": "+1", "hydrogen_is": "H on metal", "metals_about_the_vacant_site_in_the_perfect_film": "In4", "atoms_within_4_Å_of_the_defect_or_described_below,_by_their_numbers_in_this_cell,_xyz_in_Å": "the vacant site: -0.11 -0.04 -0.32; H 179: 0.00 0.00 0.00; In 65: 0.57 1.57 -0.60; In 52: 1.28 -0.68 1.72; O 155: 1.49 0.22 -2.24; O 83: -1.65 -1.61 1.01; O 154: 0.80 1.27 2.09; In 26: -0.12 -1.21 -2.66; O 106: -2.28 1.50 0.94; O 177: 2.79 -0.95 0.08; O 113: 0.88 -2.72 -1.60; O 90: -0.43 2.40 -2.36; O 169: -2.09 -1.93 -2.12; O 136: 0.92 -2.72 1.61; In 49: -0.98 2.41 2.22; O 167: -3.20 0.84 -1.56; O 119: -0.27 3.46 0.22; In 69: -2.96 -0.23 1.88; O 156: 2.49 2.40 -0.75; In 2: 2.76 -1.80 -1.87; O 171: -0.85 0.30 -4.02; In 3: -2.72 -2.83 -0.24; O 126: 0.15 -1.25 3.72; In 19: -1.01 -2.78 2.67", "about_this_form": ["The film doesn't go back once this defect is undone, so its changes include a lasting rearrangement."], "atoms": [{"line": "O 1s of atom 106", "is": "the most changed O within 4 Å", "neighbours_(and_how_many_O_each_metal_has)": "In at 2.04 Å (6 O), In at 2.05 Å (5 O), In at 2.09 Å (5 O)", "from_the_defect_Å": 2.89, "in_the_perfect_film": "In at 2.15 Å (6 O), In at 2.15 Å (5 O), In at 2.20 Å (5 O), In at 2.34 Å (6 O)", "moved_from_there_Å": 0.76, "initial-state_shift_in_r²SCAN_eV": -0.47, "of_which_the_change_from_the_perfect_film_eV": -0.99, "shift_with_the_hole_eV": {"r²SCAN": -0.39, "LAK": -0.4, "HSE06": -0.4}}, {"line": "In 3d of atom 65", "is": "the nearest metal to an H on metal", "neighbours": "O at 2.10, 2.18, 2.22 and 2.32 Å; H at 1.78 Å; nearest metal In at 3.27 Å", "from_the_defect_Å": 1.77, "in_the_perfect_film": "O at 2.10, 2.13, 2.17, 2.19, 2.34 and 2.59 Å; nearest metal In at 3.17 Å", "moved_from_there_Å": 0.57, "initial-state_shift_in_r²SCAN_eV": 0.21, "of_which_the_change_from_the_perfect_film_eV": -0.11, "shift_with_the_hole_eV": {"r²SCAN": 0.06, "LAK": 0.03, "HSE06": 0.03}}], "other_atoms_within_4_Å": {"columns": "the atom (and its neighbours), its distance from the defect in Å, its initial-state shift in r²SCAN, and the change in that from the perfect film, in eV", "rows": ["In 52 (5 O and 1 H, was 5 O) 2.25 0.26 -0.02", "O 155 (In5, was In4) 2.51 -0.17 0.55", "O 83 (In3) 2.52 -0.15 0.16", "O 154 (In3, was In4) 2.58 0.16 -0.32", "In 26 (5 O, was 6 O) 2.62 0.19 0.17", "O 177 (In3) 2.95 -0.35 -0.07", "O 113 (In3) 3.13 -0.27 -0.05", "O 90 (In4) 3.20 -0.12 -0.02", "O 169 (In4) 3.28 0.04 0.18", "O 136 (In4) 3.29 -0.11 -0.33", "In 49 (6 O, was 5 O) 3.42 -0.01 -0.26", "O 167 (In3, was In4) 3.44 -0.63 -0.77", "O 119 (In4) 3.48 0.07 0.06", "In 69 (5 O, was 6 O) 3.51 -0.08 -0.23", "O 156 (In4) 3.54 -0.07 0.13", "In 2 (6 O) 3.70 -0.07 0.30", "O 171 (In4) 3.79 0.05 -0.02", "In 3 (5 O) 3.82 0.05 -0.04", "O 126 (In4, was In3) 3.92 -0.06 0.24", "In 19 (6 O) 3.99 -0.24 -0.13"]}, "initial-state_shifts_in_r²SCAN_of_the_cell's_107_O": {"mean_change_from_the_perfect_film_of_the_14_within_4_Å_eV": -0.09, "greatest_eV": {"here": 0.77, "at_the_same_sites_in_the_perfect_film": 0.77}, "number_over_+0.8_eV": {"here": 0, "at_the_same_sites_in_the_perfect_film": 0}}, "rough_addition_to_the_shifts_beside_the_defect_if_it_were_alone,_with_no_background_or_free_carriers,_as_a_point_charge_in_the_film's_calculated_static_permittivity_eV": 0.16, "mean_seconds_for_one_hole_on_16_vCPUs,_with_the_last_two_starting_from_r²SCAN's_orbitals": {"the start in PBEsol": 212, "r²SCAN": 302, "LAK": 438, "HSE06": 1892}, "run_times": ["r²SCAN ground state, with core levels and field gradients, in VASP, 2 runs (180 atoms): 461 to 699 s each on 16 vCPUs (AMD EPYC, Intel Xeon).", "single points with a core hole in r²SCAN, then LAK, then HSE06, in VASP, 2 runs (180 atoms): 2,562 to 3,133 s each on 16 vCPUs (AMD EPYC, Intel Xeon).", "LAK ground state, with core levels and field gradients, in VASP (180 atoms): 770 s on 16 vCPUs (AMD EPYC).", "HSE06 ground state, with core levels and field gradients, in VASP (180 atoms): 2,651 s on 16 vCPUs (Intel Xeon)."]}